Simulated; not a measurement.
{"formula": "HfZr2Pt", "space_group": "Imm2", "property": "electric field gradients and quadrupole couplings", "method": {"name": "r²SCAN", "program": "dft", "known_error": "These runs use's own PAW data, which differ from the ground state's."}, "notes": ["The gradients are for atoms at rest. Vzz is the tensor's principal value of largest size. A coupling is the size of eQVzz/h, for the isotope's tabulated quadrupole moment Q (Stone, IAEA, INDC(NDS)-0833, 2021). A site's number counts its element's sites in the structure's order.", "Spin–orbit coupling is left out, which can move the gradients at and beside Hf and Pt. In our tests it moved some heavy elements' by next to nothing, and Bi's in Bi₂Se₃ by over half.", "We haven't compared a gradient at Pt with measurement, so the known error doesn't cover it."], "caution": "Some of these results are doubtful; see the notes after them.", "values": {"sites": {"Hf": {"Vzz_1e21_V_per_m2": 13.2, "asymmetry": 0.6, "isotope": "177Hf", "quadrupole_coupling_size_MHz": 1080, "highest_NQR_line_MHz": 223}, "Zr1": {"Vzz_1e21_V_per_m2": 6.05, "asymmetry": 0.61, "isotope": "91Zr", "quadrupole_coupling_size_MHz": 25.8, "highest_NQR_line_MHz": 7.27}, "Zr2": {"Vzz_1e21_V_per_m2": 2.23, "asymmetry": 0.13, "isotope": "91Zr", "quadrupole_coupling_size_MHz": 9.5, "highest_NQR_line_MHz": 2.84}, "Pt": {"Vzz_1e21_V_per_m2": 18.1, "asymmetry": 0.28, "Vzz_axis": "along a"}}}, "structure": {"cell": {"a": 3.516, "b": 4.687, "c": 9.778}, "sites": [["Hf", "2a", 0, 0, 0], ["Zr", "2a", 0, 0, 0.4708], ["Zr", "2b", 0, 0.5, 0.2331], ["Pt", "2b", 0, 0.5, 0.7322]], "relaxed_in": "r²SCAN", "starting_structure": "a calculated one from the Alexandria database"}, "ground_state": {"method": "r²SCAN", "program": "dft", "energy_above_hull_meV_per_atom": 125, "magnetic_order": "none"}, "notes_on_the_results": {"notes": ["By Löwdin's projections in the DFT code, Pt's d orbitals hold 8.87 electrons, and dxy + dx²−y² − (dxz + dyz)/2 − dz² is −0.04, with z along the axis of Vzz. These counts move charge from anions to cations, so they compare only between sites with like neighbours, and to about 0.03 electron. A positive imbalance makes Vzz more positive, but uneven p orbitals, which aren't counted, often outweigh it.", "The gradient at Pt is what is left of large parts that cancel.", "At Hf, Zr1 and Zr2, a coarser mesh of k-points may change the gradient by up to a quarter, or by 0.04 × 10²¹ V/m² where it is small."]}, "run_times": {"this_property": ["r²SCAN single point with electric field gradients (4 atoms, 12,960 k-points): 38 s on 16 vCPUs (AMD EPYC).", "r²SCAN single point with electric field gradients on a coarser k-mesh as a check (4 atoms, 5,184 k-points): 2.4 min on 4 vCPUs (Intel Xeon).", "r²SCAN single point (4 atoms, 2,880 k-points): 28 s on 4 vCPUs (AMD EPYC).", "Together these used 22 vCPU-minutes."]}}